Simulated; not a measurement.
{"subject": "Diffusion of one Pt adatom on Ag(111) under 3% of biaxial tension", "series": ["Adatoms on Ag(111) under 3% of biaxial tension, in which the adatom changes", "Pt adatoms on Ag(111), under strain, in which the biaxial strain changes"], "substrate": "The cell has Ag₆₄ and one adatom, in 11.88 × 11.88 Å at 60°, and is 22.6 Å high. It was cut from the fcc crystal (a = 4.077 Å in r²SCAN+rVV10), with close-packed rows along x, and its lowest 32 atoms are held. The clean slab was relaxed in each semilocal method, also from one random shake, which found nothing lower by over 0.02 eV. No other reconstruction was tried, whatever the real face does.", "method": {"r²SCAN+rVV10": "Plane-wave PAW in the DFT code, with a cutoff of 570 eV (the middle of a smooth one), 3 × 3 k-points centred on Γ, Gaussian smearing of 0.15 eV extrapolated to zero, and a dipole correction. Sites and saddles were run without spin, unless a test of each found a lower magnetic state. Each site and saddle is converged to 0.03 eV/Å on DFT's own forces, and each saddle's DFT curvature along its path is negative or nearly zero, unless a doubt says otherwise. Forces had an SCF tolerance of 1e-6 eV an atom, which is looser than the default. Each energy had the default, and the program's search for lower electronic states.", "PBEsol": "Converged in the same way at its own lattice constant (-0.6%), with a cutoff of 420 eV. Its points began at r²SCAN+rVV10's, and it had no search of its own for other sites or paths.", "RPBE": "Converged in the same way at its own lattice constant (+3.3%), with a cutoff of 420 eV. Its points began at r²SCAN+rVV10's, and it had no search of its own for other sites or paths.", "search": "The learned potential PET-MAD-S v1.6.0, corrected to this case's 13 r²SCAN+rVV10 points, proposed the structures. From 6 unlike places it found 3 sites and traced 3 paths between sites, and 6 exchanges with one surface atom, of which DFT followed the lowest if it came within about 0.6 eV of the hops. Every energy here is DFT's, but which sites a saddle joins, and the stability of each point in other directions, rest on that corrected potential. An exchange that DFT didn't follow can still end far below the adatom's lowest site.", "left_out": "The energies have no zero-point or thermal part, and no spin–orbit coupling. The cell is neutral, and the surface has no defects but those named."}, "known_errors": ["No measurement on a strained, capped, alloyed or partly covered metal was compared. Against 87 measured barriers on flat faces, mostly of metals, r²SCAN+rVV10's median error is 26% (0.08 eV), more often too high than too low, which misses our mark of 20%. Between cases that share an adatom or a substrate and differ by over 0.1 eV, it has the right order in 169 of 186 pairs, with a mean error of 47% of the mean difference. The measurements have errors too, and those of different laboratories sometimes differ severalfold. On the 67 that all three have, the median errors are 25% in r²SCAN+rVV10, 26% in PBEsol and 19% in RPBE.", "Against 26 measured adsorption energies of metal atoms, nearly all on metals, r²SCAN+rVV10's median error is 26% (0.53 eV; always guessing the measured median gives 15%), and it binds too strongly in 21. That misses our mark of 10%.", "A harder search from other starts, begun on another potential, was made for 24 random cases of this sort. It changed none of 31 barriers by over 0.03 eV, and 2 more had a value in only one of the searches. Rearranged structures are only met by chance, and it met one over 0.1 eV below the usual search's lowest in 1 of those cases. In one its lowest site was 1.6 eV (20%) higher.", "In 15 random cases on flat metals, two more layers with a finer k-mesh and more vacuum changed barriers by a mean of 0.01 eV (2% of their mean size) and at most 0.03 eV, and adsorption energies by a mean of 0.04 eV (1% or less of their mean size) and at most 0.14 eV. In 1 case the larger cell gave no barrier. In one more the two cells' lowest sites were unlike structures, 2.8 eV apart.", "In 11 random cases on flat metals, a wider cell changed barriers by a mean of 0.01 eV (3% of their mean size) and at most 0.07 eV, and adsorption energies by a mean of 0.04 eV (1% of their mean size) and at most 0.11 eV. In one more the two cells' lowest sites were unlike structures, 1.1 eV apart."], "meanings": "An adsorption energy is from the clean slab and the free atom, and is negative where the atom binds. A barrier for hopping is the highest saddle on the lowest route that was found from the adatom's lowest site to a copy of it, less that site's energy. A structure counts as rearranged, and not as a site, if an atom of the slab has left its place, or if the adatom lies over 2 Å below where it would touch the slab from above (by covalent radii).", "energies_eV": {"barrier for hopping, in the easiest direction": {"r²SCAN+rVV10": 0.061, "PBEsol": 0.07, "RPBE": 0.049}, "adsorption energy": {"r²SCAN+rVV10": -4.145, "PBEsol": -4.331, "RPBE": -3.317}}, "agreement_between_methods": ["The barrier for hopping spans 0.021 eV among these 3 methods, or 35% of their mean size.", "The adsorption energy spans 1.014 eV among these 3 methods, or 26% of their mean size.", "They agree on the sign of each energy that more than one of them gives."], "rates_per_second": {"about": "At 25, 100, 250 and 400 °C, for crossing one copy of that saddle from the site that its barrier counts from, by transition-state theory with no tunnelling or recrossing. Every method takes r²SCAN+rVV10's prefactors, which treat the adatom alone, on a held slab, as a quantum harmonic oscillator. The prefactors haven't been checked against measurements, and an error of 0.1 eV in a barrier changes a rate 49-fold at 25 °C and 5.6-fold at 400 °C.", "hopping, in the easiest direction": {"prefactor": "2.0e12, 2.0e12, 2.0e12, 2.0e12 (from vibrations of 2.3, 2.3 and 3.6 THz at the site, and 2.7 and 3.6 THz across the saddle)", "note": "The barrier is under 3 kT from 25 °C in r²SCAN+rVV10, PBEsol and RPBE. The motion is then no longer by separate hops, and the rate is only a scale.", "r²SCAN+rVV10": "1.9e11, 3.1e11, 5.3e11, 7.1e11", "PBEsol": "1.3e11, 2.3e11, 4.3e11, 6.1e11", "RPBE": "3.0e11, 4.4e11, 6.9e11, 8.7e11", "fastest_over_slowest": "2.3, 1.9, 1.6, 1.4"}}, "routes_in_r²SCAN+rVV10": {"barrier for hopping, in the easiest direction": "Routes of this height span the whole plane. On the corrected potential one of them has 4 moves, of 0.7, 1.0, 1.0 and 0.7 Å, and advances by (-3.0, 0.0) Å."}, "sites_and_saddles_in_r²SCAN+rVV10": {"lowest site": {"place": "an fcc hollow (above no atom of the second layer)", "nearest_neighbours_A": "3 Ag at 2.60", "height_over_the_clean_slab's_outermost_atom_A": 1.8, "most_displaced_atom_of_the_slab": "Ag, by 0.15 Å", "adatom's_Bader_charge_e": -0.45, "adatom's_Hirshfeld_moment_muB": 0.0, "change_in_the_work_function_eV": 0.19, "atoms_around_the_adatom_A": "Pt 0.00 0.00 0.00; Ag 1.61 -0.94 -1.81; Ag -0.01 1.86 -1.81; Ag -1.62 -0.93 -1.80; Ag 2.94 1.70 -1.78; Ag -2.96 1.70 -1.78; Ag 0.00 -3.41 -1.78"}, "saddle of the hop": {"energy_over_the_lowest_site_eV": 0.061, "place": "0.3 Å from an hcp hollow (above an atom of the second layer)", "nearest_neighbours_A": "1 Ag at 2.57, 1 Ag at 2.58, 1 Ag at 2.66", "height_over_the_clean_slab's_outermost_atom_A": 1.79, "most_displaced_atom_of_the_slab": "Ag, by 0.24 Å", "adatom's_Bader_charge_e": -0.46, "adatom's_Hirshfeld_moment_muB": 0.0, "change_in_the_work_function_eV": 0.2, "adatom's_rough_share_of_the_motion_along_the_path": 0.57, "atoms_around_the_adatom_A": "Pt 0.00 0.00 0.00; Ag -1.38 1.18 -1.82; Ag 0.34 -1.79 -1.83; Ag 1.77 1.02 -1.71; Ag -2.59 -1.50 -1.71; Ag 0.27 3.61 -1.78; Ag 3.26 -1.57 -1.78; Ag 0.25 0.14 -4.03"}, "other site 1": {"energy_over_the_lowest_site_eV": 0.016, "place": "a bridge", "nearest_neighbours_A": "2 Ag at 2.56, 1 Ag at 2.80, 1 Ag at 2.91", "height_over_the_clean_slab's_outermost_atom_A": 1.75, "most_displaced_atom_of_the_slab": "Ag, by 0.31 Å", "adatom's_Bader_charge_e": -0.46, "adatom's_Hirshfeld_moment_muB": 0.0, "change_in_the_work_function_eV": 0.19, "atoms_around_the_adatom_A": "Pt 0.00 0.00 0.00; Ag -0.80 1.60 -1.83; Ag 0.99 -1.50 -1.83; Ag -1.99 -1.15 -1.61; Ag 2.12 1.22 -1.59; Ag 0.80 0.46 -4.01"}, "other site 2": {"energy_over_the_lowest_site_eV": 0.054, "place": "an hcp hollow (above an atom of the second layer)", "nearest_neighbours_A": "3 Ag at 2.60", "height_over_the_clean_slab's_outermost_atom_A": 1.81, "most_displaced_atom_of_the_slab": "Ag, by 0.16 Å", "adatom's_Bader_charge_e": -0.45, "adatom's_Hirshfeld_moment_muB": 0.0, "change_in_the_work_function_eV": 0.2, "atoms_around_the_adatom_A": "Pt 0.00 0.00 0.00; Ag -1.62 0.93 -1.81; Ag 0.00 -1.87 -1.81; Ag 1.62 0.94 -1.80; Ag 2.96 -1.71 -1.79; Ag -2.96 -1.71 -1.79; Ag 0.00 3.42 -1.79; Ag 0.00 0.00 -4.05"}}, "clean_surface": {"work_function_eV": {"r²SCAN+rVV10": 4.41, "PBEsol": 4.49, "RPBE": 4.13}, "top_layer's_d_band_centre_from_the_Fermi_level_eV": {"r²SCAN+rVV10": {"Ag": -4.35}}}, "free_atom": {"moment_muB": {"r²SCAN+rVV10": 2.0, "PBEsol": 2.0, "RPBE": 2.0}, "has_fractional_occupations_in": ["PBEsol"]}, "run_times": ["r²SCAN+rVV10 relaxation of a bulk metal in the DFT code (1 atoms): 8 s on 8 vCPUs (AMD EPYC).", "r²SCAN+rVV10 relaxation of a clean slab (64 atoms): 330 s on 16 vCPUs (AMD EPYC).", "search for sites and paths on the learned potential PET-MAD-S v1.6.0 (65 atoms): 189 s on 8 vCPUs (AMD EPYC).", "r²SCAN+rVV10 single points that steer the search in the DFT code, 3 runs (65 atoms): 19 to 22 s each on one H100.", "search for sites and paths on the learned potential PET-MAD-S v1.6.0, corrected to the DFT points so far, 3 runs (65 atoms): 67 to 346 s each on 8 vCPUs (AMD EPYC, Intel Xeon).", "r²SCAN+rVV10 points that settle a minimum, and its search for lower states, in the DFT code, 3 runs (65 atoms): 42 to 45 s each on one H100.", "r²SCAN+rVV10 points that settle a saddle, and its search for lower states, in the DFT code, 2 runs (65 atoms): 49 to 62 s each on one H100.", "r²SCAN+rVV10 single point of a clean slab, with the search for lower states, in the DFT code (64 atoms): 38 s on one H100.", "r²SCAN+rVV10 states of a free atom in the DFT code (1 atoms): 323 s on 8 vCPUs (AMD EPYC).", "r²SCAN+rVV10 single points for the adatom's vibrations in the DFT code, 2 runs (65 atoms): 24 to 27 s each on one H100.", "PBEsol relaxation of a bulk metal in the DFT code (1 atoms): 8 s on 8 vCPUs (AMD EPYC).", "PBEsol relaxation of a clean slab, 2 runs (64 atoms): 21 to 232 s each on 16 vCPUs (AMD EPYC).", "PBEsol single point of a clean slab, with the search for lower states, in the DFT code (64 atoms): 393 s on 16 vCPUs (Intel Xeon).", "PBEsol states of a free atom in the DFT code (1 atoms): 16 s on 8 vCPUs (AMD EPYC).", "PBEsol points that settle a minimum, and its search for lower states, in the DFT code, 3 runs (65 atoms): 26 to 38 s each on one H100.", "PBEsol points that settle a saddle, and its search for lower states, in the DFT code, 2 runs (65 atoms): 30 to 31 s each on one H100.", "RPBE relaxation of a bulk metal in the DFT code (1 atoms): 8 s on 8 vCPUs (AMD EPYC).", "RPBE relaxation of a clean slab, 2 runs (64 atoms): 19 to 637 s each on 16 vCPUs (AMD EPYC, Intel Xeon).", "RPBE single point of a clean slab, with the search for lower states, in the DFT code (64 atoms): 309 s on 16 vCPUs (Intel Xeon).", "RPBE states of a free atom in the DFT code (1 atoms): 24 s on 8 vCPUs (AMD EPYC).", "RPBE points that settle a minimum, and its search for lower states, in the DFT code, 3 runs (65 atoms): 29 to 37 s each on one H100.", "RPBE points that settle a saddle, and its search for lower states, in the DFT code, 2 runs (65 atoms): 32 to 33 s each on one H100."]}